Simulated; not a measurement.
{"formula": "NaIn3I8", "space_group": "C2/m", "property": "orbital make-up of the electronic states", "method": {"name": "r²SCAN+rVV10, with Löwdin's projections of the states", "program": "our DFT code", "known_error": "In our tests on 61 crystals, our DFT code and VASP agreed within 0.05 eV on a centre and 1 point on a share nine times in ten, but another choice of orbitals often changes a share by 10 to 60% of itself, and typically moves a centre by 0.1 eV, or by 0.3 for an early metal's d and 0.7 for a metal's p."}, "notes": ["Our DFT code projects the states on free atoms' orbitals, made orthogonal by Löwdin's method, and our own script averages over energy, so counts and shares are approximate.", "A shell's centre is the mean energy of the middle 80% of its filled states, over all its element's atoms, and its marks are the means around their 10% and 90% points. Its count includes its share of the bonds, so a formally empty shell has one too.", "Energies are from the valence-band top, and states are counted down to −17 eV. A shell may have gaps between its marks, so its centre is a mean and needn't be a level. Weight in a distant band can pull a mark far out, and the centre too.", "The shares of the highest filled and the lowest empty state are means over any states that are degenerate with them. Those within 0.3 eV can differ, since a flatter band nearby can outweigh that state.", "The rest of the states lies in shells that aren't named, such as most elements' outer s, or in no orbital, as between the atoms. Most metals' empty p shells aren't projected on, so their neighbours' counts and shares take in part of that weight.", "These states are calculated without spin–orbit coupling, which would split I 5p and In 5p.", "The remaining notes are on the crystal's structure and ground state.", "The gap of a halide in r²SCAN+rVV10 is typically 25 to 35% too narrow, by our tests."], "values": {"filled_shells": {"In 5s": {"electrons_per_atom": 1.3, "centre_eV": -4.33, "lower_mark_eV": -9.4, "upper_mark_eV": -0.3}, "In 5p": {"electrons_per_atom": 1.4, "centre_eV": null, "lower_mark_eV": null, "upper_mark_eV": -1.8}, "I 5p": {"electrons_per_atom": 5.3, "centre_eV": -1.82, "lower_mark_eV": -3.6, "upper_mark_eV": -0.8}}, "shares_within_0.3_eV_of_the_valence_band_top_percent": {"I 5p": 65, "In 5s": 32, "In 5p": 1, "the rest": 2}, "shares_within_0.3_eV_of_the_conduction_band_bottom_percent": {"I 5p": 42, "In 5s": 39, "In 5p": 9, "the rest": 9}, "shares_of_the_highest_filled_state_percent": {"I 5p": 67, "In 5s": 31, "In 5p": 1, "the rest": 1}, "shares_of_the_lowest_empty_state_percent": {"I 5p": 40, "In 5s": 38, "In 5p": 14, "the rest": 9}}, "structure": {"cell": {"a": 12.123, "b": 8.701, "c": 10.029, "beta": 95.07}, "sites": [["Na", "2a", 0, 0, 0], ["In", "2c", 0, 0, 0.5], ["In", "4i", 0.3817, 0, 0.2247], ["I", "4i", 0.2552, 0, -0.0123], ["I", "4i", 0.2812, 0, 0.4567], ["I", "8j", 0.0219, 0.2488, 0.2345]], "relaxed_in": "r²SCAN+rVV10", "starting_structure": "a calculated one from the Alexandria database"}, "ground_state": {"method": "r²SCAN+rVV10", "program": "our DFT code", "energy_above_hull_meV_per_atom": 41, "magnetic_order": "none"}, "notes_on_the_results": {"notes": ["Part of In 5p lies far down, among the s bands, which pull its lower mark down to −12.1 eV, and can pull its centre too, which comes out at −4.82 eV, so neither is given as a value."]}, "run_times": {"this_property": ["Our DFT code, r²SCAN+rVV10 single point with density of states (12 atoms, 48 k-points, 384-point k-mesh for the density of states): 58 s on 16 vCPUs (Intel Xeon)."]}}